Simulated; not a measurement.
{"formula": "Ba2Sn3O8", "space_group": "C2/m", "property": "Seebeck coefficient against doping and temperature", "of": {"carriers": "electrons"}, "method": {"name": "Boltzmann equation at a constant relaxation time, on HSE06's bands with spin–orbit coupling, as our own script fitted them to its levels and r²SCAN's", "program": "The DFT code and BoltzTraP2 26.3.1"}, "notes": ["BoltzTraP2 interpolated the bands from 212 k-points that symmetry leaves distinct, and misses further points near the edges by about 1 meV.", "Each mass is that of one parabolic band with as many electrons and the same conductivity or Seebeck coefficient.", "The values without an axis are for grains of all orientations side by side. In so low a symmetry the axes are the conductivity's principal ones, which are found anew at each doping and temperature.", "While one sign of carrier conducts, the coefficient depends on how the relaxation time changes with energy, and not on its length. The second set of values has scattering in proportion to the density of states, which in doped crystals missed measurements by more, nearly always falling short, and sometimes had the wrong sign.", "The highest power factor is sought among the dopings of 10¹⁷ to 10²¹ per cm³ that give the coefficient the carriers' own sign, and leave the Fermi level within 0.5 eV of the gap.", "Doping only moves the Fermi level in the static crystal's bands, which is crude at 10²¹ per cm³. Phonon drag and polarons are left out, and whether the crystal can be so doped or so heated isn't calculated.", "The remaining notes are on the crystal's structure and ground state.", "The gap in r²SCAN is typically 20 to 30% too narrow, by our tests."], "caution": "Some of these results are doubtful; see the notes after them.", "structure": {"cell": {"a": 12.628, "b": 6.49, "c": 5.475, "beta": 110.01}, "sites": [["Ba", "4i", 0.2822, 0, 0.832], ["Sn", "2a", 0, 0, 0], ["Sn", "4h", 0, 0.2594, 0.5], ["O", "4i", 0.0914, 0, 0.4031], ["O", "4i", 0.3966, 0, 0.5215], ["O", "8j", 0.0929, 0.2169, 0.8853]], "relaxed_in": "r²SCAN", "starting_structure": "a calculated one, made by putting other elements into a structure from the Materials Project or the Crystallography Open Database and relaxing it with the learned potential PET-OMat"}, "values": {"net_doping_per_cm3": [1e+18, 1e+19, 1e+20, 1e+21], "seebeck_coefficient_microvolt_per_K": {"300 K": [-369, -182, -53, null], "600 K": [-459, -265, -101, null], "900 K": [-513, -317, -139, null]}, "seebeck_coefficient_with_scattering_by_density_of_states_microvolt_per_K": {"300 K": [-320, -141, -32, null], "600 K": [-410, -218, -66, null], "900 K": [-462, -267, -97, null]}, "seebeck_coefficient_by_axis_microvolt_per_K": {"best conducting": {"300 K": [-370, -182, -54, null], "600 K": [-460, -266, -102, null], "900 K": [-514, -318, -141, null]}, "second": {"300 K": [-369, -182, -53, null], "600 K": [-459, -265, -101, null], "900 K": [-513, -316, -139, null]}, "third": {"300 K": [-368, -181, -52, null], "600 K": [-458, -263, -99, null], "900 K": [-510, -314, -136, null]}}, "conductivity_over_relaxation_time_1e18_per_ohm_m_s": {"300 K": [0.074, 0.74, 7.0, null], "600 K": [0.072, 0.72, 6.9, null], "900 K": [0.07, 0.7, 6.7, null]}, "conductivity_over_relaxation_time_by_axis_1e18_per_ohm_m_s": {"best conducting": {"300 K": [0.09, 0.89, 8.6, null], "600 K": [0.088, 0.88, 8.5, null], "900 K": [0.086, 0.86, 8.3, null]}, "second": {"300 K": [0.074, 0.74, 7.0, null], "600 K": [0.072, 0.72, 6.9, null], "900 K": [0.07, 0.7, 6.7, null]}, "third": {"300 K": [0.058, 0.58, 5.4, null], "600 K": [0.056, 0.56, 5.3, null], "900 K": [0.054, 0.54, 5.1, null]}}, "fermi_level_above_the_conduction_band_bottom_eV": {"300 K": [-0.04, 0.03, 0.2, null], "600 K": [-0.15, -0.02, 0.19, null], "900 K": [-0.27, -0.08, 0.17, null]}, "conductivity_mass_in_electron_masses": {"300 K": [0.38, 0.38, 0.4, null], "600 K": [0.39, 0.39, 0.41, null], "900 K": [0.4, 0.4, 0.42, null]}, "seebeck_mass_in_electron_masses": {"300 K": [0.38, 0.38, 0.39, null], "600 K": [0.38, 0.38, 0.39, null], "900 K": [0.39, 0.39, 0.39, null]}, "highest_power_factor_over_relaxation_time_1e10_W_per_m_K2_s": {"300 K": 2.6, "600 K": 7.2, "900 K": 13}, "doping_at_that_power_factor_per_cm3": {"300 K": 2e+19, "600 K": 6e+19, "900 K": 1e+20}, "seebeck_coefficient_at_that_power_factor_microvolt_per_K": {"300 K": -131, "600 K": -133, "900 K": -134}, "gap_of_these_bands_eV": 3.86}, "ground_state": {"method": "r²SCAN", "program": "dft", "energy_above_hull_meV_per_atom": 46, "magnetic_order": "none"}, "notes_on_the_results": {"notes": ["The bands are r²SCAN's, corrected by a fit to HSE06's own levels at 39 k-points. Near the edges the fit misses a point that is left out of it by about 5 meV, on average.", "The bands have a gap of 3.86 eV, against a gap of 2.85 eV in r²SCAN with spin–orbit coupling.", "Within 0.3 eV of their bottom, the conduction bands have minima at Γ (one valley).", "A null Seebeck coefficient at one doping is where the Fermi level would lie over 0.5 eV beyond the gap, which wasn't calculated."], "on_the_method": {"known_error": "In our only tests with gaps over 1 eV in r²SCAN, on three oxides and TiCoSb, whose gaps reach 2.2 eV, it fell short of all 14 measured coefficients, typically by a third."}}, "run_times": {"this_property": ["r²SCAN+SOC single point with band energies, 6 runs (13 atoms, 48 k-points): from 10 s (bands at 5 k-points) to 22 s (bands at 73 k-points) on 16 vCPUs (AMD EPYC), summing to 1.7 min.", "Gaussian-process model of a hybrid's correction to the bands, 3 runs: 1 to 2 s each on 4 vCPUs (AMD EPYC), summing to 5 s.", "HSE06+SOC single point with band energies, 2 runs (13 atoms, 24 k-points, light settings): 93 s (bands at 12 k-points) and 2.0 min (bands at 18 k-points) on 16 vCPUs (AMD EPYC).", "BoltzTraP2, band interpolation and Boltzmann transport (13 atoms, 13 bands, 212 irreducible k-points): 7 s on 4 vCPUs (AMD EPYC).", "BoltzTraP2, band interpolation and search for valleys (13 atoms, 13 bands, 212 irreducible k-points): 4 s on 4 vCPUs (AMD EPYC).", "Together these used 86 vCPU-minutes."]}}